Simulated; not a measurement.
{"formula": "Sc2Co2Ga", "space_group": "Immm", "property": "plasma frequency and Fermi velocity", "method": {"name": "r²SCAN", "program": "The DFT code and BoltzTraP2 26.3.1", "known_error": "In our tests on 28 metals, its plasma frequencies missed the measured ones by 13% in the median and were mostly too high, most of all in the magnets Fe and FeSn, at 1.7 and 2.6 times the measured."}, "notes": ["BoltzTraP2 interpolated the bands from 2074 irreducible k-points. The sums over the Fermi surface are at 300 K, without spin–orbit coupling. The plasma frequency is Drude's, unscreened. All electrons are taken to have one mean free path λ, which isn't calculated. Correlations that make electrons heavier are left out.", "These are the figures of the magnetic order that is given, and can change much with that order.", "The remaining notes are on the crystal's structure and ground state.", "r²SCAN puts the magnetic metals Cr, Fe and Co too low in energy beside many of their compounds, so one that has been made can seem unstable, most of all where that element is among its competing phases.", "r²SCAN can give a metal moments that are too large, or that the real one lacks, and can choose the wrong order."], "values": {"plasma_frequency_eV": 2.96, "rms_fermi_velocity_1e5_m_per_s": 2.98, "resistivity_times_mean_free_path_1e-16_ohm_m2": 19.3, "lowest_plasma_frequency_eV": 1.83, "highest_plasma_frequency_eV": 4.22, "resistivity_times_mean_free_path_along_best_axis_1e-16_ohm_m2": 10.9, "resistivity_times_mean_free_path_along_worst_axis_1e-16_ohm_m2": 39.1}, "structure": {"cell": {"a": 4.039, "b": 5.122, "c": 7.586}, "sites": [["Sc", "4i", 0, 0, 0.2934], ["Co", "4g", 0, 0.2814, 0], ["Ga", "2b", 0, 0.5, 0.5]], "relaxed_in": "r²SCAN", "starting_structure": "a calculated one, made by putting other elements into a structure from the Materials Project or the Crystallography Open Database and relaxing it with the learned potential PET-OMat"}, "ground_state": {"method": "r²SCAN", "program": "dft", "energy_above_hull_meV_per_atom": 62, "magnetic_order": "antiferromagnetic"}, "notes_on_the_results": {"notes": ["The plasma frequency is 4.22 eV along a, 2.26 along c and 1.83 along b, with a root mean square of 2.96. On their own k-mesh, these sums have 0.59 states per eV and atom at the Fermi level.", "The resistivity times λ is 10.9 × 10⁻¹⁶ Ω m² along a, 25.9 along c and 39.1 along b, with a harmonic mean of 19.3."]}, "run_times": {"this_property": ["r²SCAN single point with band energies, 16 runs (20 atoms, 288 k-points, spin-polarised): from 42 s (bands at 60 k-points) to 3.7 min (bands at 320 k-points) on 16 vCPUs, summing to 32 min.", "BoltzTraP2, band interpolation and Boltzmann transport, 5 runs (20 atoms, 22 bands): from 6 s (60 irreducible k-points) to 31 s (2,074 irreducible k-points) on 4 vCPUs (AMD EPYC), summing to 64 s.", "Together these used 8.7 vCPU-hours."]}}